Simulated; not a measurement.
{"formula": "Y3Sc", "space_group": "Pmmn", "property": "electric field gradients and quadrupole couplings", "method": {"name": "r²SCAN", "program": "dft", "known_error": "In our tests on 74 crystals, none a known magnet or with a U, 83 quadrupole couplings lay typically 10% from the measured ones, but small ones can be far off, and in four salts with nearly degenerate d orbitals Fe's Mössbauer splittings were mostly 1.6 to 3 times too large."}, "notes": ["The gradients are for atoms at rest. Vzz is the tensor's principal value of largest size. A coupling is the size of eQVzz/h, for the isotope's tabulated quadrupole moment Q (Stone, IAEA, INDC(NDS)-0833, 2021). A site's number counts its element's sites in the structure's order.", "The gradients are those of the magnetic state, whose order, uneven filling of the orbitals or slight distortion can give a site a gradient or an asymmetry that the structure's symmetry forbids. Where it makes a site's atoms differ, the largest is given. An NQR line leaves out the hyperfine field of that order, which would split it.", "The remaining notes are on the crystal's structure and ground state.", "r²SCAN can give a metal moments that are too large, or that the real one lacks, and can choose the wrong order."], "caution": "Some of these results are doubtful; see the notes after them.", "structure": {"origin_choice": 2, "cell": {"a": 5.733, "b": 7.113, "c": 6.168}, "sites": [["Y", "2a", 0.25, 0.25, 0.1558], ["Y", "4e", 0.25, 0.0015, 0.6698], ["Sc", "2b", 0.25, 0.75, 0.1713]], "relaxed_in": "r²SCAN", "starting_structure": "a calculated one from the Alexandria database"}, "values": {"sites": {"Y1": {"Vzz_1e21_V_per_m2": -0.87, "asymmetry": 0.25}, "Y2": {"Vzz_1e21_V_per_m2": 0.67, "asymmetry": 0.62}, "Sc": {"Vzz_1e21_V_per_m2": 0.03}}}, "ground_state": {"method": "r²SCAN", "program": "dft", "energy_above_hull_meV_per_atom": 24, "magnetic_order": "ferromagnetic"}, "notes_on_the_results": {"notes": ["At Sc, a coarser mesh of k-points changes the gradient by 17%.", "At Y1 and Y2, a coarser mesh of k-points may change the gradient by up to a quarter, or by 0.04 × 10²¹ V/m² where it is small.", "At Sc the asymmetry comes out as 0.95, with Vzz along a, and 45Sc's coupling and highest NQR line as 0.173 and 0.034 MHz. Only Vzz is given as a value, and it shows only that the gradient is near zero, since in a metal so small a one may be mostly the k-mesh's noise.", "Where the asymmetry is near 1, Vzz's sign and axis say little."]}, "run_times": {"this_property": ["r²SCAN single point with electric field gradients, 2 runs (8 atoms, spin-polarised): 35 s (756 k-points) and 59 s (1,584 k-points) on 16 vCPUs (AMD EPYC)."]}}